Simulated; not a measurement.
{"formula": "Au4In", "space_group": "C2/m", "property": "Bader charges", "method": {"name": "r²SCAN, with Bader's analysis of the density", "program": "our DFT code", "known_error": "In our tests on over 100 crystals, our DFT code's and VASP's mean charges of an element differed by 0.01 e in the median, and by about 0.3 e at most, in perchlorates, where our DFT code's match a calculation with all the electrons."}, "notes": ["A Bader charge is not an oxidation state: in a salt it's usually smaller, and in an alloy it also counts how the atoms share the space.", "Our own script averages the atoms' charges, and gives any maximum of the density on a bond between two like atoms of a non-metal or metalloid to those atoms.", "Electrons between the atoms, as in an electride, count as an atom's unless the density has a maximum there.", "The values leave out spin–orbit coupling.", "The remaining notes are on the crystal's structure and ground state.", "The crystal's structure is within 0.1 Å of space group I4/m."], "structure": {"cell": {"a": 9.349, "b": 4.163, "c": 6.594, "beta": 134.84}, "sites": [["Au", "4i", 0.1979, 0, 0.802], ["Au", "4i", 0.396, 0, 0.594], ["In", "2a", 0, 0, 0]], "relaxed_in": "r²SCAN", "starting_structure": "a calculated one from the Alexandria database"}, "values": {"mean_charges_e": {"Au": -0.24, "In": 0.96}, "mean_basin_volumes_Å3": {"Au": 19.0, "In": 15.2}}, "ground_state": {"method": "r²SCAN", "program": "our DFT code", "energy_above_hull_meV_per_atom": 2, "magnetic_order": "none"}, "notes_on_the_results": {"notes": ["The remaining notes are on the crystal's structure and ground state.", "The crystal's relaxation began in space group P-1 with 5 atoms in the primitive cell, and ended within 0.03 Å of the higher symmetry of space group C2/m."]}, "run_times": {"this_property": ["Our DFT code, r²SCAN single point with Bader charges (5 atoms, 1,080 k-points): 18 s on 16 vCPUs (AMD EPYC)."]}}